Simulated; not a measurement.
{"formula": "TiPtCu", "space_group": "Cmcm", "property": "relaxed structure and formation energy", "method": {"name": "r²SCAN", "program": "dft", "known_error": "On alloys and other crystals with few anions or none in our tests, it missed measured formation enthalpies by 0.05 eV per atom and volumes by 1.5% on average. Its competing phases and elements may have used any of our builds. Put on one zero, their energies agreed within 0.13 meV per atom in nine of ten, but about one magnetic run in fifty ended in another state."}, "notes": ["A learned potential took the relaxation's first steps, and DFT finished it. No distortion of lower symmetry was looked for, except any that an order of spins or orbitals brings, so the crystal may be unstable against one.", "The values with spin–orbit coupling rest on a further run, with no atom moved. All the others leave it out.", "The hull is built from a list of measured and predicted phases of these elements, in the same method. Most of those were relaxed by a learned potential and then loosely by DFT, which in a few left the potential's cell as it was.", "In our tests the cohesive energies of 22 transition metals missed by 0.4 eV per atom on average, and a compound carries its elements' errors in proportion.", "The states at the Fermi level are averaged over about 0.1 eV.", "The formation energy is relative to ω-Ti (lower in r²SCAN than its usual form), fcc Pt and fcc Cu."], "values": {"formation_energy_eV_per_atom": -0.611, "energy_above_hull_meV_per_atom": 71, "cohesive_energy_eV_per_atom": 5.36, "band_gap_eV": 0.0, "states_at_fermi_level_per_eV_per_atom": 0.61, "unenhanced_sommerfeld_coefficient_mJ_per_K2_per_mol_of_atoms": 1.45, "density_g_per_cm3": 11.98, "volume_Å3_per_atom": 14.16, "magnetic_order": "none", "formation_energy_with_spin_orbit_eV_per_atom": -0.608, "band_gap_with_spin_orbit_eV": 0.0, "states_at_fermi_level_with_spin_orbit_per_eV_per_atom": 0.62, "dimensions_of_bonding": 3, "is_polar": false, "nearest_neighbours_Å": {"Ti–Cu": 2.6, "Pt–Cu": 2.68}, "neighbours": {"Ti": "4 Cu (2 at 2.60 and 2 at 2.67 Å), 6 Pt (4 at 2.70 and 2 at 2.79 Å) and 2 Ti at 2.97 Å [cuboctahedron]", "Pt": "4 Cu (2 at 2.68 and 2 at 2.78 Å), 6 Ti (4 at 2.70 and 2 at 2.79 Å) and 2 Pt at 2.77 Å [cuboctahedron]", "Cu": "4 Ti (2 at 2.60 and 2 at 2.67 Å), 4 Pt (2 at 2.68 and 2 at 2.78 Å) and 4 Cu at 2.69 Å [cuboctahedron]"}, "lowest_mixture_of_other_formulas": [{"formula": "TiPt", "space_group": "P2_1/m", "share_of_atoms": 0.667, "formation_energy_eV_per_atom": -1.005, "structure_is_by_analogy": true}, {"formula": "Cu", "share_of_atoms": 0.333}], "energy_above_that_mixture_meV_per_atom": 59}, "structure": {"cell": {"a": 3.694, "b": 11.745, "c": 3.917}, "sites": [["Ti", "4c", 0, 0.0948, 0.25], ["Pt", "4c", 0, 0.4166, 0.25], ["Cu", "4c", 0, 0.7509, 0.25]], "relaxed_in": "r²SCAN", "before_relaxation": {"source": "a calculated one from the Alexandria database", "space_group": "Cmcm", "cell": {"a": 3.688, "b": 11.869, "c": 3.985}, "sites": [["Ti", "4c", 0, 0.0941, 0.25], ["Pt", "4c", 0, 0.4177, 0.25], ["Cu", "4c", 0, 0.7512, 0.25]]}}, "notes_on_the_results": {"notes": ["The crystal lies 71 meV per atom above another structure of this formula, one built by analogy with a form of TiNiCu, in space group I4mm. That structure has a formation energy of −0.682 eV per atom and 14.4 Å³ per atom, and is listed with 3 atoms in its primitive cell. On its own mesh of k-points, that structure's gap is zero in r²SCAN.", "No lower state came from starting with parallel or opposed spins."]}, "run_times": {"relaxation_and_ground_state": ["The learned potential PET-MAD, first guess at the structure, which DFT may not use (6 atoms): 20 s on 4 vCPUs (AMD EPYC).", "r²SCAN single point, 10 runs: from 4 s (6 atoms, 450 k-points, light settings) to 27 s (12 atoms, 200 k-points, spin-polarised, light settings) on 4 vCPUs, summing to 1.9 min.", "r²SCAN single point, 3 runs (12 atoms, spin-polarised, light settings): from 21 s to 26 s (both of those: 270 k-points) on 16 vCPUs (Intel Xeon), summing to 72 s.", "r²SCAN relaxation (6 atoms, 480 k-points, 5 steps): 20 s on 4 vCPUs (Intel Xeon).", "r²SCAN relaxation (6 atoms, 972 k-points, 6 steps): 16 s on 16 vCPUs (Intel Xeon).", "r²SCAN single point with band energies (6 atoms, 540 k-points, bands at 375 k-points): 10 s on 16 vCPUs (Intel Xeon).", "r²SCAN single point with density of states (6 atoms, 288 k-points, 2,304-point k-mesh for the density of states): 7 s on 4 vCPUs (AMD EPYC).", "r²SCAN+SOC single point with density of states (6 atoms, 288 k-points, 2,304-point k-mesh for the density of states): 35 s on 16 vCPUs (Intel Xeon).", "Together these used 46 vCPU-minutes."]}}